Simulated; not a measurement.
{"formula": "C18H16N2O2S2", "space_group": "P-1", "property": "refractive index and optical absorption", "method": {"name": "r²SCAN+rVV10 by independent particles, moved to HSE06's gap, without excitons, local fields, phonons or spin–orbit coupling", "program": "dft", "known_error": "In our tests on three crystals of molecules or rare-gas atoms the refractive index was 6 to 9% too high, partly because their relaxed cells are denser than the measured ones."}, "notes": ["Local fields, which are strong in a molecule or a molecular ion, would lower the index most along its bonds, and can halve the birefringence, though they hardly changed a carbonate's.", "The onsets rest on HSE06's gap, which is too narrow in such crystals, and leave out excitons, which lower a real edge and so take back much of that error, or reverse it. In our two tests, that gap lay 0.3 and 0.4 eV above the measured edge of absorption.", "Coordinates of k are in the reciprocal axes of the conventional cell.", "The remaining notes are on the crystal's structure and ground state.", "In a crystal of molecules, the gap in r²SCAN+rVV10 was typically 35 to 45% narrower than by G₀W₀ in our tests."], "structure": {"cell": {"a": 7.677, "b": 7.661, "c": 15.21, "alpha": 82.64, "beta": 84.07, "gamma": 60.71}, "sites": [["C", "2i", 0.0131, 0.2412, 0.486], ["C", "2i", 0.0274, 0.7948, 0.671], ["C", "2i", 0.0661, 0.2797, 0.6229], ["C", "2i", 0.1051, 0.7596, 0.5827], ["C", "2i", 0.1501, 0.7901, 0.7338], ["C", "2i", 0.241, 0.3611, 0.9029], ["C", "2i", 0.2347, 0.2343, 0.8338], ["C", "2i", 0.2526, 0.9538, 0.1307], ["C", "2i", 0.2491, 0.0851, 0.9717], ["C", "2i", 0.2562, 0.8031, 0.1937], ["C", "2i", 0.2544, 0.9312, 0.0397], ["C", "2i", 0.2525, 0.2287, 0.5603], ["C", "2i", 0.2631, 0.6328, 0.1675], ["C", "2i", 0.2623, 0.7579, 0.0151], ["C", "2i", 0.267, 0.6083, 0.0781], ["C", "2i", 0.3022, 0.72, 0.561], ["C", "2i", 0.3446, 0.7513, 0.7107], ["C", "2i", 0.4227, 0.7147, 0.6243], ["H", "2i", 0.0028, 0.4263, 0.6487], ["H", "2i", 0.0894, 0.1636, 0.6771], ["H", "2i", 0.1046, 0.5061, 0.9053], ["H", "2i", 0.093, 0.8195, 0.8013], ["H", "2i", 0.0989, 0.3116, 0.797], ["H", "2i", 0.2543, 0.8188, 0.2637], ["H", "2i", 0.2649, 0.5185, 0.2181], ["H", "2i", 0.2659, 0.7425, 0.945], ["H", "2i", 0.2737, 0.4745, 0.0581], ["H", "2i", 0.2928, 0.3487, 0.5513], ["H", "2i", 0.3579, 0.6947, 0.4929], ["H", "2i", 0.3684, 0.3891, 0.8911], ["H", "2i", 0.3662, 0.1769, 0.7882], ["H", "2i", 0.3841, 0.0902, 0.5831], ["H", "2i", 0.4329, 0.7541, 0.7613], ["H", "2i", 0.4261, 0.3133, 0.3938], ["O", "2i", 0.0807, 0.7119, 0.433], ["O", "2i", 0.2326, 0.0628, 0.8865], ["N", "2i", 0.1945, 0.2053, 0.4757], ["N", "2i", 0.2572, 0.2405, 0.9873], ["S", "2i", 0.2251, 0.1479, 0.3003], ["S", "2i", 0.2395, 0.1759, 0.163]], "relaxed_in": "r²SCAN+rVV10", "starting_structure": "a measured one from the Crystallography Open Database"}, "values": {"refractive_index_at_long_wavelengths": 1.88, "electronic_permittivity": 3.53, "refractive_index_at_589_nm": 1.95, "refractive_index_at_589_nm_by_polarisation": {"at 58° from b": 1.79, "at 30° from a": 1.96, "at 10° from c": 2.08}, "birefringence_at_long_wavelengths": 0.257, "birefringence_at_589_nm": 0.289, "abbe_number": 17, "onset_of_direct_absorption_at_1_per_μm_eV": 3.97, "onset_above_band_gap_eV": 0.22, "onset_of_direct_absorption_at_10_per_μm_eV": 4.09, "direct_absorption_at_589_nm_per_μm": 0, "efficiency_of_an_ideal_solar_cell_0.5_μm_thick_by_direct_absorption_percent": 0.1}, "ground_state": {"method": "r²SCAN+rVV10", "program": "dft", "energy_above_hull_meV_per_atom": 226, "magnetic_order": "none"}, "notes_on_the_results": {"notes": ["Every transition is moved up by 0.77 eV, which makes the least direct gap 3.82 eV, as in HSE06. The band gap in HSE06 is 3.75 eV, and without phonons nothing is absorbed between the two.", "The transition across r²SCAN+rVV10's least direct gap, at the zone-boundary point k = (0.5, 0.5, 0), is weak: its Kane energy 2|p|²/m is 0.08 eV, as a mean over polarisations. The first transition at that point whose mean Kane energy is 1 eV or more lies 0.37 eV higher.", "Some polarisation reaches 1 per μm at 3.86 eV, and at 4.06 eV all of them do, a spread of 0.20 eV. The first polarisation lies at 23° from c and the last at 38° from a, 82° apart. In between, the strongest absorption falls back to 0.85 per μm, at 3.93 eV.", "Up to 11 eV, the mean ε₂, smoothed by 0.1 eV, has peaks of 3.8 at 4.6 eV, 4.3 at 5.1 eV, 5.1 at 6.4 eV and 1.8 at 7.1 eV.", "The remaining notes are on the crystal's structure and ground state.", "Its volume ends 7% smaller than in the measured structure from which it began. The calculation leaves out thermal and zero-point expansion."]}, "run_times": {"this_property": ["HSE06 single point with band energies (80 atoms, 12 k-points, bands at 6 k-points): 41 s on 32 vCPUs (Intel Xeon).", "r²SCAN+rVV10 single point with independent-particle optics (80 atoms, 24 k-points, 12-point k-mesh for the optics, 311 bands, k·p interpolation between the k-points): 1.8 min on 16 vCPUs (Intel Xeon).", "r²SCAN+rVV10 single point with independent-particle optics (80 atoms, 24 k-points, 1 k-point for the optics, 111 empty bands): 73 s on 16 vCPUs (Intel Xeon).", "Together these used 70 vCPU-minutes."]}}